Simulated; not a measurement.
{"material": "Eu on GaN(0001)", "family": "contacts to nitride semiconductors", "design": {"semiconductor": "GaN", "face": "(0001)", "contact": "Eu"}, "name": "Eu on GaN(0001)", "semiconductor": "GaN", "semiconductor_face": "(0001)", "contact": "Eu", "contact_structure": "bcc", "contact_space_group": "Im-3m", "spin": "parallel moments", "terminating_element": null, "segregated_element": null, "method": "Periodic cells of alternating semiconductor and contact, each with two interfaces and its own orientation of the contact, which takes the strain. The learned potential PET-MAD chose each cell's endings and arrangement. Our DFT code then relaxed all but the semiconductor's middle in r²SCAN (PAW, 480 eV). A barrier joins r²SCAN's Fermi level to the bulk's HSE06 band edges through the electrostatic potential in that middle, with spin–orbit coupling in the valence edge. It is the named face's, and the interface energy is the mean of that face's and the opposite one's. The interface energy is against the bulk semiconductor and the strained contact, whose strain energy is the learned potential's, at the chemical potentials given, which are in the middle of any range that is left free, and against the pure element for any added atoms. That with no reservoir has each cell at the potentials that favour it least, of those that the two crystals allow. A relaxation has settled once its forces are under 0.12 eV/Å and the next step promises under 0.03 eV, or once they are under 0.35 eV/Å and two steps have gained under 0.03 eV.", "check_against_measurements": {"summary": "This method failed its comparison with measurements on such contacts. Against published electron barriers of 13 contacts on GaN and AlN, it was 1.16 eV off (root mean square), though studies of n-type and p-type layers differ by more than that among themselves. Within one study, the difference between two contacts was 1.00 eV off, which is worse than the 0.42 eV of predicting none. AlGaN₂, BN, most compounds and interface energies are unchecked. That comparison came before the search was made to favour stoichiometric faces, and a rerun of most of its cases was still worse than predicting none. The calculated gaps of GaN and AlN are 3.15 and 5.61 eV, against a measured 3.43 (Liu et al., MRS Proceedings) and 6.02 (Physical Review B 82, 075208, 2010). So these values are this method's, and aren't known to be a real contact's.", "properties": {}}, "notes": ["on this polar face the barrier is rough, as the potential's slope in the semiconductor's middle is followed in a straight line to the face", "every interface is clean and at 0 K; the search lets the outer 3 to 4 Å of each crystal mix, which for a reactive metal can take up most or all of the contact, as that may be only 11 Å thick", "the search is short and can miss the lowest arrangement, and the barriers have no image lowering or band bending", "the k-mesh is shifted to leave out the zone's centre, so states at a band's very edge aren't sampled; a negative barrier means that the Fermi level lies in the band, and its size is rough", "VASP supplied the band edges' small steps from the k-mesh to the true extrema, and the spin–orbit shift", "the learned potential was given Sr in place of Eu", "in choosing the cells, any more or less N than a stoichiometric face has was priced at whichever end of the semiconductor's range of chemical potentials favours it least", "the learned potential has no spin; in r²SCAN the moments were set parallel and no other order was tried, though the real crystal may be antiferromagnetic or nonmagnetic", "the search could add or remove outer atoms, so the element that meets the contact needn't be the one that usually ends this face"], "caution": "Some of these results are doubtful; see the notes after them.", "electron_barrier_eV": 1.01, "hole_barrier_eV": 2.14, "hse06_band_gap_eV": 3.15, "interface_energy_J_per_m2": 0.48, "interface_energy_with_no_reservoir_J_per_m2": 0.63, "values_are": "means over the cells", "cells_without_a_result": 0, "barrier_standard_error_eV": 0.19, "barrier_standard_error_is": "from these cells' scatter", "chemical_potentials_against_the_elements_eV": {"Ga": -0.65, "N": -0.65, "Eu": 0.0}, "cells": [{"contact_face": "(211)", "contact_strains_percent": [1.4, -4.4], "area_angstrom2": 70.4, "formula": "Eu24Ga64N68", "electron_barrier_eV": 1.2, "hole_barrier_eV": 1.95, "interface_energy_J_per_m2": 0.08, "rough_electron_barrier_at_the_opposite_face_eV": 0.79, "depth_of_the_deepest_atom_whose_bonding_differs_from_the_bulks_angstrom": 5.2, "k_mesh": [4, 2, 1], "largest_force_eV_per_angstrom": 0.324, "relaxation_settled": true, "thickest_mixed_layer_angstrom": 1.3, "contact_atoms": 24, "contact_atoms_over_3.6_angstrom_from_the_semiconductors": 10, "structure_from_the_learned_potential": {"lattice_angstrom": [[6.377, 0.0, 0.0], [0.0, 11.045, 0.0], [-3.351, 6.627, 37.532]], "species": ["Eu", "Eu", "Eu", "Eu", "Eu", "Eu", "Eu", "N", "N", "N", "N", "N", "N", "N", "N", "Ga", "Ga", "Ga", "Ga", "Ga", "Ga", "Ga", "Ga", "N", "N", "N", "N", "N", "N", "N", "N", "Ga", "Ga", "Ga", "Ga", "Ga", "Ga", "Ga", "Ga", "N", "N", "N", "N", "N", "N", "N", "N", "Ga", "Ga", "Ga", "Ga", "Ga", "Ga", "Ga", "Ga", "N", "N", "N", "N", "N", "N", "N", "N", "Ga", "Ga", "Ga", "Ga", "Ga", "Ga", "Ga", "Ga", "N", "N", "N", "N", "N", "N", "N", "N", "Ga", "Ga", "Ga", "Ga", "Ga", "Ga", "Ga", "Ga", "N", "N", "N", "N", "N", "N", "N", "N", "Ga", "Ga", "Ga", "Ga", "Ga", "Ga", "Ga", "Ga", "N", "N", "N", "N", "N", "N", "N", "N", "Ga", "Ga", "Ga", "Ga", "Ga", "Ga", "Ga", "Ga", "Ga", "Ga", "Ga", "Ga", "N", "N", "N", "N", "Ga", "N", "N", "N", "Ga", "Ga", "N", "Ga", "Eu", "Eu", "N", "N", "Eu", "Eu", "N", "Eu", "N", "Eu", "Eu", "Eu", "Eu", "Eu", "Eu", "Eu", "Eu", "Eu", "Eu", "Eu", "Eu"], "cartesian_positions_angstrom": [[3.199, 9.6, -15.716], [3.156, 3.501, -16.062], [6.374, 4.201, -12.665], [3.189, 6.76, -12.75], [6.381, 8.769, -12.585], [4.739, 0.972, -12.545], [1.644, 0.976, -12.542], [6.381, 11.022, -10.888], [4.82, 2.772, -10.805], [3.192, 0.057, -10.794], [1.612, 8.242, -10.763], [1.562, 2.772, -10.802], [4.774, 8.244, -10.761], [0.003, 5.51, -10.693], [3.192, 5.549, -10.659], [1.633, 10.085, -10.091], [4.754, 10.086, -10.09], [1.626, 4.617, -10.047], [4.758, 4.617, -10.046], [0.004, 7.303, -10.016], [3.193, 1.928, -10.042], [6.38, 1.872, -10.021], [3.194, 7.382, -9.946], [1.597, 10.126, -8.145], [4.786, 10.127, -8.145], [3.191, 1.856, -8.115], [1.598, 4.596, -8.092], [6.379, 1.833, -8.106], [4.785, 4.595, -8.091], [0.003, 7.365, -8.079], [3.191, 7.375, -8.036], [3.191, 11.05, -7.487], [0.003, 11.036, -7.478], [0.003, 5.515, -7.455], [3.191, 5.514, -7.445], [1.596, 2.767, -7.452], [4.794, 8.295, -7.444], [1.588, 8.295, -7.444], [4.786, 2.767, -7.451], [0.002, -0.002, -5.527], [3.19, 11.045, -5.532], [1.594, 2.757, -5.509], [6.378, 5.522, -5.505], [4.785, 2.757, -5.508], [3.19, 5.521, -5.499], [1.593, 8.291, -5.502], [4.786, 8.291, -5.502], [4.784, 10.13, -4.868], [1.597, 10.13, -4.868], [6.378, 1.837, -4.869], [4.785, 4.602, -4.865], [3.19, 1.838, -4.87], [1.595, 4.602, -4.865], [6.379, 7.364, -4.865], [3.19, 7.366, -4.868], [4.783, 10.125, -2.917], [1.594, 10.125, -2.917], [6.377, 1.841, -2.917], [4.783, 4.602, -2.917], [3.188, 1.841, -2.917], [1.594, 4.602, -2.917], [6.377, 7.363, -2.917], [3.188, 7.363, -2.917], [0.0, 0.0, -2.277], [3.188, 11.045, -2.277], [1.594, 2.761, -2.277], [6.377, 5.522, -2.277], [4.783, 2.761, -2.277], [3.188, 5.522, -2.277], [1.594, 8.284, -2.277], [4.783, 8.284, -2.277], [0.0, 0.0, -0.32], [3.188, 11.045, -0.32], [1.594, 2.761, -0.32], [6.377, 5.522, -0.32], [4.783, 2.761, -0.32], [3.188, 5.522, -0.32], [1.594, 8.284, -0.32], [4.783, 8.284, -0.32], [4.783, 10.125, 0.32], [1.594, 10.125, 0.32], [6.377, 1.841, 0.32], [4.783, 4.602, 0.32], [3.188, 1.841, 0.32], [1.594, 4.602, 0.32], [6.377, 7.363, 0.32], [3.188, 7.363, 0.32], [4.783, 10.125, 2.277], [1.594, 10.125, 2.277], [6.377, 1.841, 2.277], [4.783, 4.602, 2.277], [3.188, 1.841, 2.277], [1.594, 4.602, 2.277], [6.377, 7.363, 2.277], [3.188, 7.363, 2.277], [0.0, 0.0, 2.917], [3.188, 11.045, 2.917], [1.594, 2.761, 2.917], [6.377, 5.522, 2.917], [4.783, 2.761, 2.917], [3.188, 5.522, 2.917], [1.594, 8.284, 2.917], [4.783, 8.284, 2.917], [0.09, -0.004, 4.812], [3.178, 10.983, 4.912], [1.595, 2.765, 5.014], [6.317, 5.533, 4.952], [4.723, 2.762, 4.866], [3.165, 5.595, 4.895], [1.589, 8.287, 4.935], [4.831, 8.288, 4.796], [4.834, 10.095, 5.46], [1.602, 10.084, 5.678], [6.28, 1.792, 5.403], [4.671, 4.586, 5.535], [3.241, 1.733, 5.549], [1.594, 4.688, 5.45], [6.358, 7.429, 5.572], [3.241, 7.481, 5.604], [1.464, 2.634, 7.361], [5.766, 10.72, 7.553], [-0.178, 5.474, 7.688], [4.777, 2.651, 8.417], [3.112, 1.758, 7.57], [4.579, 4.551, 7.526], [1.462, 4.553, 7.504], [-0.172, 1.688, 7.382], [4.039, 8.282, 7.829], [1.3, 10.053, 7.804], [6.113, 7.351, 7.643], [4.388, 10.061, 8.848], [2.761, 0.184, 8.712], [2.992, 5.303, 8.525], [2.877, 7.248, 9.094], [1.078, 8.224, 8.758], [1.219, 3.025, 10.342], [-0.137, 10.786, 10.49], [3.101, 4.539, 10.254], [2.279, 0.605, 10.658], [5.048, 6.365, 10.536], [3.086, 9.215, 10.826], [0.515, 8.359, 10.706], [4.414, 3.066, 11.478], [-0.057, 4.667, 11.814], [1.86, 6.156, 11.479], [-0.005, 8.446, 13.125], [-0.042, 4.424, 14.197], [3.039, 3.84, 16.887], [3.215, 7.758, 15.22], [2.533, 0.624, 13.176], [-0.083, 7.172, 17.828], [-0.54, 11.376, 15.623], [-0.186, 2.566, 18.856], [3.05, 7.097, 20.626], [2.842, 10.593, 18.265], [3.016, 2.372, 21.339]]}, "structure_relaxed_in_r2scan": {"lattice_angstrom": [[6.377, 0.0, 0.0], [0.0, 11.045, 0.0], [-3.37, 6.866, 35.186]], "species": ["Eu", "Eu", "Eu", "Eu", "Eu", "Eu", "Eu", "N", "N", "N", "N", "N", "N", "N", "N", "Ga", "Ga", "Ga", "Ga", "Ga", "Ga", "Ga", "Ga", "N", "N", "N", "N", "N", "N", "N", "N", "Ga", "Ga", "Ga", "Ga", "Ga", "Ga", "Ga", "Ga", "N", "N", "N", "N", "N", "N", "N", "N", "Ga", "Ga", "Ga", "Ga", "Ga", "Ga", "Ga", "Ga", "N", "N", "N", "N", "N", "N", "N", "N", "Ga", "Ga", "Ga", "Ga", "Ga", "Ga", "Ga", "Ga", "N", "N", "N", "N", "N", "N", "N", "N", "Ga", "Ga", "Ga", "Ga", "Ga", "Ga", "Ga", "Ga", "N", "N", "N", "N", "N", "N", "N", "N", "Ga", "Ga", "Ga", "Ga", "Ga", "Ga", "Ga", "Ga", "N", "N", "N", "N", "N", "N", "N", "N", "Ga", "Ga", "Ga", "Ga", "Ga", "Ga", "Ga", "Ga", "Ga", "Ga", "Ga", "Ga", "N", "N", "N", "N", "Ga", "N", "N", "N", "Ga", "Ga", "N", "Ga", "Eu", "Eu", "N", "N", "Eu", "Eu", "N", "Eu", "N", "Eu", "Eu", "Eu", "Eu", "Eu", "Eu", "Eu", "Eu", "Eu", "Eu", "Eu", "Eu"], "cartesian_positions_angstrom": [[3.287, 9.6, -15.569], [3.033, 3.509, -15.675], [6.39, 4.136, -12.626], [3.187, 6.805, -12.791], [6.376, 8.813, -12.554], [4.727, 0.985, -12.557], [1.65, 0.979, -12.558], [6.377, 11.021, -10.854], [4.812, 2.768, -10.791], [3.189, 0.06, -10.76], [1.597, 8.245, -10.753], [1.569, 2.768, -10.79], [4.78, 8.244, -10.756], [0.002, 5.486, -10.673], [3.19, 5.562, -10.691], [1.629, 10.084, -10.089], [4.748, 10.084, -10.09], [1.636, 4.619, -10.057], [4.746, 4.619, -10.06], [0.001, 7.288, -10.029], [3.19, 1.926, -10.042], [6.378, 1.867, -10.036], [3.189, 7.382, -9.97], [1.595, 10.124, -8.13], [4.783, 10.124, -8.131], [3.189, 1.853, -8.102], [1.601, 4.594, -8.088], [6.378, 1.833, -8.101], [4.778, 4.594, -8.089], [0.0, 7.36, -8.079], [3.189, 7.372, -8.045], [3.189, 11.048, -7.486], [0.0, 11.036, -7.478], [0.0, 5.51, -7.466], [3.19, 5.514, -7.449], [1.594, 2.766, -7.455], [4.791, 8.289, -7.452], [1.586, 8.289, -7.452], [4.784, 2.766, -7.455], [0.0, -0.002, -5.522], [3.189, 11.046, -5.526], [1.594, 2.759, -5.506], [6.377, 5.522, -5.507], [4.784, 2.759, -5.506], [3.189, 5.523, -5.498], [1.592, 8.29, -5.502], [4.785, 8.29, -5.502], [4.782, 10.129, -4.87], [1.595, 10.129, -4.87], [6.377, 1.838, -4.87], [4.784, 4.603, -4.868], [3.189, 1.839, -4.871], [1.593, 4.603, -4.868], [6.377, 7.363, -4.868], [3.189, 7.366, -4.87], [4.783, 10.125, -2.917], [1.594, 10.125, -2.917], [6.377, 1.841, -2.917], [4.783, 4.602, -2.917], [3.188, 1.841, -2.917], [1.594, 4.602, -2.917], [6.377, 7.363, -2.917], [3.188, 7.363, -2.917], [0.0, 0.0, -2.277], [3.188, 11.045, -2.277], [1.594, 2.761, -2.277], [6.377, 5.522, -2.277], [4.783, 2.761, -2.277], [3.188, 5.522, -2.277], [1.594, 8.284, -2.277], [4.783, 8.284, -2.277], [0.0, 0.0, -0.32], [3.188, 11.045, -0.32], [1.594, 2.761, -0.32], [6.377, 5.522, -0.32], [4.783, 2.761, -0.32], [3.188, 5.522, -0.32], [1.594, 8.284, -0.32], [4.783, 8.284, -0.32], [4.783, 10.125, 0.32], [1.594, 10.125, 0.32], [6.377, 1.841, 0.32], [4.783, 4.602, 0.32], [3.188, 1.841, 0.32], [1.594, 4.602, 0.32], [6.377, 7.363, 0.32], [3.188, 7.363, 0.32], [4.783, 10.125, 2.277], [1.594, 10.125, 2.277], [6.377, 1.841, 2.277], [4.783, 4.602, 2.277], [3.188, 1.841, 2.277], [1.594, 4.602, 2.277], [6.377, 7.363, 2.277], [3.188, 7.363, 2.277], [0.0, 0.0, 2.917], [3.188, 11.045, 2.917], [1.594, 2.761, 2.917], [6.377, 5.522, 2.917], [4.783, 2.761, 2.917], [3.188, 5.522, 2.917], [1.594, 8.284, 2.917], [4.783, 8.284, 2.917], [0.085, 0.004, 4.796], [3.177, 10.989, 4.891], [1.6, 2.762, 4.935], [6.328, 5.518, 4.907], [4.736, 2.761, 4.865], [3.175, 5.582, 4.888], [1.579, 8.269, 4.916], [4.834, 8.288, 4.793], [4.831, 10.104, 5.464], [1.591, 10.072, 5.639], [6.309, 1.804, 5.416], [4.706, 4.6, 5.568], [3.223, 1.752, 5.534], [1.589, 4.667, 5.468], [6.35, 7.375, 5.586], [3.24, 7.467, 5.594], [1.473, 2.624, 7.506], [5.777, 10.714, 7.539], [-0.135, 5.394, 8.057], [4.764, 2.658, 8.405], [3.123, 1.734, 7.545], [4.599, 4.521, 7.518], [1.499, 4.532, 7.453], [-0.158, 1.68, 7.397], [4.13, 8.198, 7.815], [1.315, 10.018, 7.728], [6.103, 7.319, 7.594], [4.398, 9.995, 8.846], [2.741, 0.123, 8.612], [3.02, 5.256, 8.492], [2.928, 7.209, 9.088], [1.129, 8.184, 8.642], [1.174, 3.052, 10.483], [-0.157, 10.694, 10.457], [3.033, 4.503, 10.277], [2.145, 0.509, 10.502], [5.137, 6.524, 10.458], [3.064, 9.219, 10.779], [0.59, 8.354, 10.602], [4.465, 3.26, 11.517], [-0.079, 4.824, 11.782], [1.921, 6.201, 11.409], [0.002, 8.435, 12.98], [0.069, 4.58, 14.061], [3.224, 4.263, 16.343], [3.185, 8.033, 14.711], [2.365, 0.694, 12.893], [-0.154, 7.764, 16.768], [-0.678, 11.406, 14.935], [0.098, 2.349, 17.776], [3.023, 7.607, 19.112], [2.631, 10.958, 17.179], [3.272, 2.646, 19.649]]}}, {"contact_face": "(110)", "contact_strains_percent": [1.4, -0.7], "area_angstrom2": 70.4, "formula": "Eu25Ga72N72", "electron_barrier_eV": 0.82, "hole_barrier_eV": 2.33, "interface_energy_J_per_m2": 0.89, "rough_electron_barrier_at_the_opposite_face_eV": 0.9, "depth_of_the_deepest_atom_whose_bonding_differs_from_the_bulks_angstrom": 5.5, "k_mesh": [4, 2, 1], "largest_force_eV_per_angstrom": 0.13, "relaxation_settled": false, "thickest_mixed_layer_angstrom": 2.5, "contact_atoms": 25, "contact_atoms_over_3.6_angstrom_from_the_semiconductors": 13, "structure_from_the_learned_potential": {"lattice_angstrom": [[-6.377, 0.0, 0.0], [3.188, -11.045, 0.0], [-1.631, 2.036, 40.397]], "species": ["Eu", "Eu", "Eu", "Eu", "Eu", "N", "N", "N", "N", "N", "N", "N", "N", "Ga", "Ga", "Ga", "Ga", "Ga", "Ga", "Ga", "Ga", "N", "N", "N", "N", "N", "N", "N", "N", "Ga", "Ga", "Ga", "Ga", "Ga", "Ga", "Ga", "Ga", "N", "N", "N", "N", "N", "N", "N", "N", "Ga", "Ga", "Ga", "Ga", "Ga", "Ga", "Ga", "Ga", "N", "N", "N", "N", "N", "N", "N", "N", "Ga", "Ga", "Ga", "Ga", "Ga", "Ga", "Ga", "Ga", "N", "N", "N", "N", "N", "N", "N", "N", "Ga", "Ga", "Ga", "Ga", "Ga", "Ga", "Ga", "Ga", "N", "N", "N", "N", "N", "N", "N", "N", "Ga", "Ga", "Ga", "Ga", "Ga", "Ga", "Ga", "Ga", "N", "N", "N", "N", "N", "N", "N", "N", "Ga", "Ga", "Ga", "Ga", "Ga", "Ga", "Ga", "Ga", "Ga", "Ga", "N", "N", "Ga", "N", "Ga", "N", "N", "N", "N", "Ga", "Ga", "N", "Ga", "Ga", "Ga", "Ga", "N", "N", "Ga", "N", "Ga", "N", "Ga", "N", "N", "N", "Ga", "Ga", "N", "Eu", "Eu", "Eu", "Eu", "Eu", "Ga", "Eu", "Eu", "Eu", "Eu", "Eu", "Eu", "Eu", "Eu", "Eu", "Eu", "Eu", "Eu", "Eu", "Eu", "Eu"], "cartesian_positions_angstrom": [[-0.003, -5.653, -13.054], [-3.188, -3.372, -12.747], [-0.006, -9.768, -12.75], [0.0, -1.542, -12.556], [-3.189, -7.526, -12.513], [-3.184, -5.514, -10.847], [-1.604, -2.756, -10.811], [-4.766, -2.756, -10.81], [-1.575, -8.299, -10.792], [1.581, -8.298, -10.79], [0.003, -0.033, -10.7], [0.003, -11.006, -10.671], [0.004, -5.516, -10.67], [0.004, -3.674, -10.095], [-3.185, -9.266, -10.071], [-1.581, -6.436, -10.074], [1.589, -6.435, -10.073], [-4.741, -0.908, -10.046], [-1.629, -0.908, -10.046], [-3.184, -3.704, -9.984], [0.004, -9.161, -9.96], [0.003, -3.67, -8.126], [-3.186, -9.205, -8.111], [1.607, -6.443, -8.117], [-1.601, -6.444, -8.118], [-4.774, -0.926, -8.091], [-1.598, -0.926, -8.092], [-3.185, -3.686, -8.076], [0.003, -9.189, -8.047], [0.003, -5.517, -7.494], [0.003, -0.004, -7.472], [-3.186, -0.005, -7.451], [-4.792, -2.758, -7.457], [-1.579, -2.758, -7.456], [-1.606, -8.274, -7.454], [1.612, -8.274, -7.454], [-3.185, -5.534, -7.454], [-1.596, -8.281, -5.504], [-3.187, -5.524, -5.506], [-4.783, -2.763, -5.506], [1.599, -8.281, -5.505], [0.002, -5.524, -5.529], [-1.591, -2.763, -5.506], [0.002, -11.045, -5.501], [0.001, 0.002, -5.513], [-3.187, -9.205, -4.868], [1.593, -6.44, -4.871], [0.002, -3.687, -4.871], [0.002, -9.202, -4.872], [-1.589, -6.44, -4.871], [-3.187, -3.681, -4.87], [-4.783, -0.919, -4.871], [-1.591, -0.919, -4.871], [-3.188, -9.204, -2.917], [1.594, -6.443, -2.917], [0.0, -3.682, -2.917], [0.0, -9.204, -2.917], [-1.594, -6.443, -2.917], [-3.188, -3.682, -2.917], [-4.783, -0.92, -2.917], [-1.594, -0.92, -2.917], [-1.594, -8.284, -2.277], [-3.188, -5.522, -2.277], [-4.783, -2.761, -2.277], [1.594, -8.284, -2.277], [0.0, -5.522, -2.277], [-1.594, -2.761, -2.277], [0.0, -11.045, -2.277], [0.0, 0.0, -2.277], [-1.594, -8.284, -0.32], [-3.188, -5.522, -0.32], [-4.783, -2.761, -0.32], [1.594, -8.284, -0.32], [0.0, -5.522, -0.32], [-1.594, -2.761, -0.32], [0.0, -11.045, -0.32], [0.0, 0.0, -0.32], [-3.188, -9.204, 0.32], [1.594, -6.443, 0.32], [0.0, -3.682, 0.32], [0.0, -9.204, 0.32], [-1.594, -6.443, 0.32], [-3.188, -3.682, 0.32], [-4.783, -0.92, 0.32], [-1.594, -0.92, 0.32], [-3.188, -9.204, 2.277], [1.594, -6.443, 2.277], [0.0, -3.682, 2.277], [0.0, -9.204, 2.277], [-1.594, -6.443, 2.277], [-3.188, -3.682, 2.277], [-4.783, -0.92, 2.277], [-1.594, -0.92, 2.277], [-1.594, -8.284, 2.917], [-3.188, -5.522, 2.917], [-4.783, -2.761, 2.917], [1.594, -8.284, 2.917], [0.0, -5.522, 2.917], [-1.594, -2.761, 2.917], [0.0, -11.045, 2.917], [0.0, 0.0, 2.917], [-1.611, -8.22, 4.964], [-3.236, -5.474, 4.927], [-4.746, -2.82, 4.805], [1.613, -8.352, 4.825], [-0.049, -5.581, 4.805], [-1.542, -2.722, 4.954], [-0.04, -11.066, 4.979], [0.002, 0.039, 4.929], [-3.175, -9.177, 5.604], [1.535, -6.462, 5.516], [0.071, -3.756, 5.54], [-0.021, -9.19, 5.211], [-1.648, -6.321, 5.607], [-3.154, -3.61, 5.615], [-4.875, -1.044, 5.573], [-1.562, -0.888, 5.613], [0.022, -10.594, 8.064], [1.519, -7.549, 7.675], [-1.591, -0.538, 7.654], [-1.665, -5.987, 7.612], [0.033, -4.825, 7.786], [-3.221, -8.803, 7.576], [-4.918, -2.14, 7.784], [-3.204, -3.235, 7.663], [0.084, -8.731, 8.33], [-4.72, -0.369, 8.702], [1.429, -5.893, 8.674], [3.08, -10.532, 8.448], [-1.702, -7.777, 8.321], [0.007, -3.103, 8.752], [-3.187, -4.968, 8.536], [-1.744, -2.261, 8.606], [-0.034, -8.673, 10.374], [-4.832, -0.248, 10.638], [-1.766, -7.837, 10.278], [2.927, -10.412, 10.445], [1.431, -5.734, 10.586], [-3.268, -4.754, 10.503], [0.097, -3.043, 10.643], [-1.744, -2.069, 10.704], [-3.376, -8.583, 10.835], [1.425, -7.621, 11.284], [-4.948, -1.948, 11.503], [-0.156, -10.31, 11.414], [-3.286, -3.071, 11.409], [-1.609, -0.267, 11.509], [0.271, -4.648, 11.716], [-1.688, -5.988, 11.825], [0.486, -8.75, 13.385], [-4.089, -0.902, 13.582], [-0.793, -2.821, 13.418], [-4.588, -5.156, 13.626], [-0.758, 0.161, 14.454], [-4.813, -3.515, 17.316], [-1.57, -5.755, 16.613], [1.582, -7.996, 17.15], [-1.721, -10.16, 16.86], [-1.622, -1.245, 17.134], [-4.804, -5.782, 20.698], [-1.62, -7.946, 20.293], [1.575, -10.114, 20.686], [-4.808, -1.278, 20.584], [-1.611, -3.561, 20.428], [1.565, -7.941, 24.267], [-1.622, -10.128, 23.977], [-1.628, -1.32, 23.98], [-4.817, -3.537, 24.08], [-1.623, -5.787, 23.799]]}, "structure_relaxed_in_r2scan": {"lattice_angstrom": [[-6.377, 0.0, 0.0], [3.188, -11.045, 0.0], [-1.551, 2.147, 39.152]], "species": ["Eu", "Eu", "Eu", "Eu", "Eu", "N", "N", "N", "N", "N", "N", "N", "N", "Ga", "Ga", "Ga", "Ga", "Ga", "Ga", "Ga", "Ga", "N", "N", "N", "N", "N", "N", "N", "N", "Ga", "Ga", "Ga", "Ga", "Ga", "Ga", "Ga", "Ga", "N", "N", "N", "N", "N", "N", "N", "N", "Ga", "Ga", "Ga", "Ga", "Ga", "Ga", "Ga", "Ga", "N", "N", "N", "N", "N", "N", "N", "N", "Ga", "Ga", "Ga", "Ga", "Ga", "Ga", "Ga", "Ga", "N", "N", "N", "N", "N", "N", "N", "N", "Ga", "Ga", "Ga", "Ga", "Ga", "Ga", "Ga", "Ga", "N", "N", "N", "N", "N", "N", "N", "N", "Ga", "Ga", "Ga", "Ga", "Ga", "Ga", "Ga", "Ga", "N", "N", "N", "N", "N", "N", "N", "N", "Ga", "Ga", "Ga", "Ga", "Ga", "Ga", "Ga", "Ga", "Ga", "Ga", "N", "N", "Ga", "N", "Ga", "N", "N", "N", "N", "Ga", "Ga", "N", "Ga", "Ga", "Ga", "Ga", "N", "N", "Ga", "N", "Ga", "N", "Ga", "N", "N", "N", "Ga", "Ga", "N", "Eu", "Eu", "Eu", "Eu", "Eu", "Ga", "Eu", "Eu", "Eu", "Eu", "Eu", "Eu", "Eu", "Eu", "Eu", "Eu", "Eu", "Eu", "Eu", "Eu", "Eu"], "cartesian_positions_angstrom": [[-0.029, -5.769, -13.028], [-3.193, -3.505, -12.761], [-0.01, -9.767, -12.731], [-0.003, -1.638, -12.5], [-3.198, -7.453, -12.464], [-3.186, -5.512, -10.81], [-1.616, -2.754, -10.806], [-4.756, -2.754, -10.807], [-1.589, -8.285, -10.786], [1.586, -8.287, -10.785], [0.0, -0.056, -10.717], [-0.0, -10.977, -10.666], [0.002, -5.518, -10.684], [0.002, -3.68, -10.104], [-3.188, -9.28, -10.09], [-1.582, -6.428, -10.062], [1.584, -6.427, -10.063], [-4.734, -0.903, -10.057], [-1.642, -0.902, -10.057], [-3.186, -3.694, -9.988], [-0.001, -9.142, -9.962], [0.002, -3.671, -8.126], [-3.188, -9.208, -8.117], [1.603, -6.441, -8.103], [-1.6, -6.441, -8.103], [-4.776, -0.926, -8.095], [-1.599, -0.926, -8.095], [-3.187, -3.684, -8.078], [0.0, -9.185, -8.046], [0.001, -5.514, -7.484], [0.001, -0.005, -7.476], [-3.188, -0.003, -7.456], [-4.793, -2.757, -7.46], [-1.581, -2.757, -7.46], [-1.61, -8.276, -7.453], [1.611, -8.276, -7.454], [-3.187, -5.53, -7.454], [-1.599, -8.278, -5.503], [-3.188, -5.519, -5.506], [-4.784, -2.76, -5.508], [1.6, -8.278, -5.504], [0.001, -5.518, -5.521], [-1.592, -2.76, -5.509], [0.001, -11.043, -5.504], [0.001, 0.003, -5.514], [-3.188, -9.204, -4.868], [1.593, -6.439, -4.87], [0.001, -3.68, -4.87], [0.001, -9.2, -4.873], [-1.592, -6.438, -4.87], [-3.188, -3.676, -4.87], [-4.783, -0.918, -4.872], [-1.592, -0.918, -4.871], [-3.188, -9.204, -2.917], [1.594, -6.443, -2.917], [0.0, -3.682, -2.917], [0.0, -9.204, -2.917], [-1.594, -6.443, -2.917], [-3.188, -3.682, -2.917], [-4.783, -0.92, -2.917], [-1.594, -0.92, -2.917], [-1.594, -8.284, -2.277], [-3.188, -5.522, -2.277], [-4.783, -2.761, -2.277], [1.594, -8.284, -2.277], [0.0, -5.522, -2.277], [-1.594, -2.761, -2.277], [0.0, -11.045, -2.277], [0.0, 0.0, -2.277], [-1.594, -8.284, -0.32], [-3.188, -5.522, -0.32], [-4.783, -2.761, -0.32], [1.594, -8.284, -0.32], [0.0, -5.522, -0.32], [-1.594, -2.761, -0.32], [0.0, -11.045, -0.32], [0.0, 0.0, -0.32], [-3.188, -9.204, 0.32], [1.594, -6.443, 0.32], [0.0, -3.682, 0.32], [0.0, -9.204, 0.32], [-1.594, -6.443, 0.32], [-3.188, -3.682, 0.32], [-4.783, -0.92, 0.32], [-1.594, -0.92, 0.32], [-3.188, -9.204, 2.277], [1.594, -6.443, 2.277], [0.0, -3.682, 2.277], [0.0, -9.204, 2.277], [-1.594, -6.443, 2.277], [-3.188, -3.682, 2.277], [-4.783, -0.92, 2.277], [-1.594, -0.92, 2.277], [-1.594, -8.284, 2.917], [-3.188, -5.522, 2.917], [-4.783, -2.761, 2.917], [1.594, -8.284, 2.917], [0.0, -5.522, 2.917], [-1.594, -2.761, 2.917], [0.0, -11.045, 2.917], [0.0, 0.0, 2.917], [-1.605, -8.224, 4.954], [-3.235, -5.476, 4.92], [-4.76, -2.819, 4.798], [1.624, -8.352, 4.808], [-0.037, -5.589, 4.792], [-1.547, -2.728, 4.938], [-0.037, -11.072, 4.962], [0.001, 0.044, 4.915], [-3.174, -9.171, 5.617], [1.538, -6.471, 5.54], [0.07, -3.768, 5.559], [-0.01, -9.19, 5.199], [-1.639, -6.311, 5.622], [-3.166, -3.6, 5.616], [-4.879, -1.045, 5.606], [-1.558, -0.889, 5.622], [0.026, -10.598, 8.127], [1.505, -7.53, 7.699], [-1.586, -0.524, 7.673], [-1.672, -5.976, 7.64], [0.038, -4.789, 7.78], [-3.21, -8.807, 7.599], [-4.884, -2.099, 7.82], [-3.191, -3.226, 7.673], [0.065, -8.725, 8.374], [-4.707, -0.368, 8.796], [1.411, -5.866, 8.702], [3.09, -10.526, 8.487], [-1.723, -7.759, 8.357], [0.041, -3.078, 8.771], [-3.196, -4.959, 8.543], [-1.729, -2.261, 8.609], [-0.058, -8.656, 10.401], [-4.859, -0.234, 10.714], [-1.781, -7.765, 10.335], [2.91, -10.39, 10.475], [1.421, -5.739, 10.598], [-3.25, -4.755, 10.535], [0.091, -3.011, 10.656], [-1.751, -2.049, 10.691], [-3.374, -8.57, 10.942], [1.388, -7.612, 11.306], [-4.968, -1.945, 11.593], [-0.174, -10.286, 11.473], [-3.242, -3.074, 11.487], [-1.632, -0.262, 11.523], [0.211, -4.652, 11.705], [-1.731, -5.926, 11.819], [0.474, -8.727, 13.351], [-4.029, -1.003, 13.579], [-0.767, -2.768, 13.442], [-4.669, -5.126, 13.597], [-0.705, 0.234, 14.31], [-4.693, -3.478, 16.96], [-1.481, -5.779, 16.204], [1.614, -7.965, 16.956], [-1.755, -10.1, 16.534], [-1.662, -1.074, 17.076], [-4.729, -5.896, 20.274], [-1.557, -7.833, 19.575], [1.616, -9.806, 20.365], [-4.752, -1.153, 20.041], [-1.531, -3.748, 19.746], [1.635, -7.83, 23.655], [-1.561, -9.988, 23.116], [-1.547, -1.269, 23.084], [-4.696, -3.546, 23.261], [-1.518, -5.878, 22.863]]}}], "notes_on_the_results": {"notes": ["the relaxation of cell 2 stopped before it had settled, so those values aren't a fully relaxed interface's", "in 1 of its 2 cells the two crystals have mixed, so the interface isn't abrupt: the barrier there is that of the mixed layer found, and not of the contact's own crystal and face, and the interface energy includes the heat of that reaction, as far as this thin cell and short search let it go", "the search could add or remove atoms at the chemical potentials given, as if from a reservoir, and the interface energy includes what that gained; had the two crystals been their only source, with pure elements left over, the same cells would give 0.63 J/m², or less if those elements reacted in turn", "in cell 1 the thin contact has sheared, changed its structure or lost its order, as most atoms in its middle have left its crystal's sites, and the interface energy includes what that gained", "the learned potential has this contact's own cell up to 8% from r²SCAN's, so its choice of cells, and the strain energy that the interface energy rests on, are less sure"]}, "run_times": ["structure search with the learned potential PET-MAD, 2 runs (156 to 169 atoms): 951 to 980 s each on 16 vCPUs (AMD EPYC).", "r²SCAN relaxation in our DFT code, 2 runs (156 to 169 atoms): 3,682 to 4,619 s each on 16 vCPUs (AMD EPYC, Intel Xeon).", "r²SCAN single point in our DFT code (156 atoms): 2,215 s on 16 vCPUs (AMD EPYC).", "r²SCAN single point in our DFT code (169 atoms): 907 s on 16 vCPUs (AMD EPYC)."]}